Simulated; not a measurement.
{"formula": "BaAg2CuV2O8", "space_group": "P-1", "property": "vacancy", "of": {"defect": "Ag vacancy", "site": ["Ag", "2i", 0.2887, 0.5939, 0.0906], "charge": 0}, "method": {"name": "r²SCAN supercell, relaxed in a fixed cell", "program": "dft", "known_error": "In 25 pure metals the vacancy's energy was 0.3 eV from the measured one on average and up to 1.1 eV off, and five vacancies other than O's in compounds with a gap were 0.2 to 1.1 eV too low; no alloy or metallic compound was checked, and of magnetic compounds only two oxides, whose O vacancies were 0.3 and 0.9 eV too high."}, "notes": ["It is in an antiferromagnetic supercell of 112 atoms that repeats every 10.8 Å.", "In the compound the chemical potential of Ag is at most its element's, and wherever it is lower, the vacancy costs less by as much.", "Only the neutral defect was calculated, though in a crystal with a gap a charged one may cost less.", "An element's sites are numbered in the order in which the structure lists them.", "The remaining notes are on the crystal's structure and ground state.", "r²SCAN binds monovalent Cu in oxides too weakly against divalent Cu and the metal, by about 0.1 eV for each Cu atom in our test against measurement. So it makes Cu₂O unstable against CuO and Cu, though the real one is stable.", "r²SCAN can choose the wrong magnetic order, or give one to a crystal that really has none."], "caution": "Some of these results are doubtful; see the notes after them.", "values": {"formation_energy_with_its_atom_put_in_its_element_eV": 0.88, "the_same_with_no_atom_moved_eV": 1.23, "element_as": "fcc Ag (space group Fm-3m)", "change_of_net_moment_muB": 1.0}, "structure": {"cell": {"a": 5.396, "b": 5.629, "c": 14.25, "alpha": 95.94, "beta": 90.85, "gamma": 117.09}, "sites": [["Ag", "2i", 0.2887, 0.5939, 0.0906], ["Ag", "2i", 0.3328, 0.6789, 0.5906], ["Ba", "2i", 0.0527, 0.0715, 0.7521], ["Cu", "1a", 0, 0, 0], ["Cu", "1b", 0, 0, 0.5], ["V", "2i", 0.3344, 0.6741, 0.3723], ["V", "2i", 0.3713, 0.7428, 0.875], ["O", "2i", 0.0746, 0.7512, 0.4153], ["O", "2i", 0.1831, 0.4551, 0.9242], ["O", "2i", 0.2586, 0.3542, 0.3902], ["O", "2i", 0.2811, 0.992, 0.9171], ["O", "2i", 0.2692, 0.1498, 0.1071], ["O", "2i", 0.2848, 0.6697, 0.7583], ["O", "2i", 0.3344, 0.0931, 0.5786], ["O", "2i", 0.3484, 0.7085, 0.2558]], "relaxed_in": "r²SCAN", "starting_structure": "a calculated one from the Materials Project"}, "ground_state": {"method": "r²SCAN", "program": "dft", "energy_above_hull_meV_per_atom": 13, "magnetic_order": "antiferromagnetic"}, "notes_on_the_results": {"notes": ["Those differ slightly, which adds to the error of any difference between the runs, and can by itself fail a check.", "Of the sites that DFT relaxed, the cheapest is Ag1.", "Relaxing moves the nearest atoms: 5 O by 0.03 to 0.16 Å outwards.", "The crystal's gap in r²SCAN is 1.15 eV, and the vacancy leaves 1.0 empty states about 0.2 eV above the valence band. Further empty levels lie down to about 0.2 eV under the conduction band.", "Many real oxides, nitrides and halides trap a hole on one or two anions beside a cation's vacancy, and a functional without exact exchange tends to spread it. So such a vacancy's empty levels may lie much deeper in the gap, and nothing here shows that it is a shallow acceptor.", "A learned potential (PET-OMat) gave DFT its first guesses, and found no other low minimum by pushing the atoms around this vacancy. Also relaxed: Ag2, 0.03 eV higher (its largest move is O's 0.22 Å).", "The remaining notes are on the crystal's structure and ground state.", "Without a U, the gap in r²SCAN of a compound with moments on an open d shell can be several times too narrow."]}, "run_times": {"this_property": ["The learned potential PET-OMat, relaxations of a supercell with a vacancy (111 atoms, 2 defect positions): 7.8 min on 16 vCPUs (AMD EPYC).", "r²SCAN relaxation in a fixed cell, 2 runs (4 k-points, spin-polarised): 88 s (112 atoms, 5 steps) and 2.5 min (111 atoms, 6 steps) on 16 vCPUs (AMD EPYC).", "r²SCAN single point, 7 runs (spin-polarised): from 36 s (56 atoms, 36 k-points) to 4.8 min (111 atoms, 18 k-points) on 16 vCPUs (AMD EPYC), summing to 16 min.", "r²SCAN single point (56 atoms, 8 k-points, spin-polarised): 90 s on 4 vCPUs (Intel Xeon Platinum 8488C).", "r²SCAN relaxation in a fixed cell (111 atoms, 4 k-points, spin-polarised, 16 steps): 48 min on 16 vCPUs (AMD EPYC).", "Together these used 20 vCPU-hours.", "Its runs, timed or not, include those on the perfect crystal, but not any shared ones behind its element's energy."]}}